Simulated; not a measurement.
{"material": "amorphous SiO₂/largely crystalline HfO₂ with an oxide layer of 50% V and 50% W", "family": "dipole layers between amorphous silica and largely crystalline hafnia", "design": {"dopant": "V", "codopant": "W", "share": 50}, "added_cations_1e14_per_cm2": {"V": 3.63, "W": 3.63}, "method": "Learned potentials made this structure. NEP89 quenched the two films, and PET-MAD relaxed them, and then, with every mass set to 25 u, melted the middle of the stack at 5000 K, held it at 3200 K for 4.5 ps, cooled it to 1400 K in 9 ps and then to 100 K, and relaxed it. r²SCAN at 500 eV (PAW, Γ point, dipole correction) then relaxed it for up to 12 steps, towards 0.12 eV/Å. Atoms tagged 0 stayed where the potentials put them, and those tagged 2 moved as one body. The undoped stacks' and crystalline oxides' values were calculated beforehand in the DFT code, with the same PAW files. A threshold shift is the vacuum step of a blank, which is the same stack with a layer of HfO₂, less this stack's. Each film's order is measured by the strongest Bragg peak of its outermost 12 cations, which is 1 in a perfect crystal. With only that many atoms, even a glass has a sizeable peak by chance. They are mostly atoms that are held during the melt, so either film can be less ordered nearer the layer. A cell counts only if a chain of bonds to oxygen joins the silica to the hafnia. By our own rule, a bond is within 1.25 times the sum of two covalent radii, or 3.1 Å for Ag, Cd, Hg, Tl, Pb, Bi and Po. This test wasn't applied to the blank's cells, or to those of the check against measurements.", "check_against_measurements": "This method missed its check: for six elements, differences between mean shifts were 0.32 V off, where 0.25 was allowed and predicting no change gives 0.44. That supports a large change's direction, and not its size. The other quantities are unchecked. No measured shift was compared for V. No measured shift was compared for W.", "limits": "There is no silicon channel, gate metal or fixed charge, and the layer was put at the interface by hand. The potentials have no explicit long-range electrostatics. PET-MAD's energies favour large dipoles more than r²SCAN's do, so it probably exaggerates differences between layers. The slab's free faces can set its gap. The melt's height is fixed by an assumed volume for each oxide, which the added thickness mostly repeats.", "zero_of_the_shifts": "The blank only adds HfO₂ to HfO₂, which should shift nothing, yet its vacuum step lies 0.26 ± 0.05 V from that of the stack with no layer, for an unknown cause. So the zero of these shifts is unsure by about that much, and those from the blank were mostly more negative than the measured ones. This layer's mean shift is negative from the blank and positive from the stack with no layer, so the calculation doesn't show which way it moves a threshold.", "threshold_shift_of_all_cells_V": {"mean": -0.227, "standard_error": 0.069, "cells": 107, "mean_from_the_stack_with_no_layer": 0.031}, "r2SCAN": {"vacuum_step_hafnia_less_silica_eV": -1.956, "slab_gap_eV": 1.805, "highest_filled_state_shares": {"O": 0.95, "Si": 0.03, "Hf": 0.01, "V": 0.0, "W": 0.0}, "lowest_empty_state_shares": {"O": 0.25, "Si": 0.0, "Hf": 0.02, "V": 0.73, "W": 0.0}, "threshold_shift_V": 0.988, "largest_force_left_eV_per_angstrom": 0.063, "dopants": {"V": {"effective_coordination_number": 4.45, "oxygen_bond_angstrom": 1.765, "share_of_its_oxygens_on_Si": 0.0, "share_of_its_oxygens_on_Hf": 0.65}, "W": {"effective_coordination_number": 4.33, "oxygen_bond_angstrom": 1.808, "share_of_its_oxygens_on_Si": 0.18, "share_of_its_oxygens_on_Hf": 0.35}}, "strongest_Bragg_peak_of_the_outermost": {"Hf": 1.0, "Si": 0.54}, "fewest_bonds_to_cut_to_part_the_films": 5, "Si_O_Si_bridges": 45, "oxygens_on_one_Si": 6, "O_O_bonds": 0}, "structure_from_the_learned_potentials": {"cell_angstrom": [10.5, 10.5, 31.0], "elements": "O O O Si O O Si O O Si Si Si O O Si Si O Si O Si O Si Si Si O O Si O Si O O O Si Si O O Si O O Si O O Si O O O O O O O O O O Si O Si Si O O Si O O O O O O O O Si O O O O Hf Hf O O O O O O O O Hf Hf O O Hf O O O Hf O O O O Hf Hf O O O O Hf O Hf O O O Hf O Hf Hf O O O O O Hf Hf Hf O O O Hf Hf O O Hf O Hf O O O Hf O Hf O O O O Hf O Hf O O O O O V O V V O W O O O O O O O O O O W O O O V W O O O W", "tags": "011011110011110001000010000011011101011110111101000011001110011110001010212112212221211212111111112222111222212212111221122122111222221121122211111111111111111111111111111111", "positions_angstrom": [[9.99, 1.163, 5.679], [6.399, 1.37, 11.097], [1.548, 8.617, 13.91], [6.334, 0.602, 7.469], [10.077, 8.348, 9.68], [7.875, 5.102, 12.976], [8.898, 3.888, 13.283], [0.523, 0.118, 10.157], [8.33, 4.993, 8.172], [7.31, 4.896, 9.436], [1.199, 2.819, 9.128], [4.337, 8.853, 10.056], [8.875, 7.363, 12.377], [0.563, 3.511, 10.443], [10.016, 8.405, 8.06], [2.273, 7.023, 7.289], [2.165, 5.665, 6.391], [7.589, 6.461, 12.124], [5.89, 4.426, 8.755], [10.462, 2.546, 6.468], [2.137, 4.033, 8.46], [7.879, 7.685, 6.246], [4.098, 4.51, 12.152], [8.198, 4.75, 6.555], [9.816, 9.944, 7.559], [5.176, 10.099, 6.917], [4.969, 8.501, 7.139], [7.59, 0.715, 6.45], [6.83, 2.836, 11.596], [7.321, 6.138, 10.509], [8.616, 7.689, 7.683], [5.431, 3.558, 12.137], [1.158, 4.338, 11.717], [9.888, 9.588, 10.741], [2.608, 6.528, 8.814], [7.599, 3.612, 10.394], [9.007, 10.452, 6.234], [2.603, 3.785, 12.346], [3.994, 5.197, 10.684], [6.838, 10.467, 10.441], [2.552, 10.328, 11.935], [3.49, 7.952, 6.694], [4.916, 7.125, 13.677], [3.444, 2.407, 16.604], [8.333, 10.048, 10.854], [3.013, 0.293, 14.348], [8.546, 9.016, 5.482], [10.41, 4.234, 12.751], [6.987, 0.029, 8.834], [0.841, 7.789, 7.338], [8.214, 6.169, 5.712], [1.482, 3.083, 6.107], [3.529, 7.724, 10.905], [2.767, 9.465, 13.328], [6.249, 7.796, 6.401], [5.566, 3.624, 7.356], [2.874, 6.329, 10.377], [6.271, 7.159, 12.782], [2.286, 1.754, 9.735], [2.477, 4.132, 6.876], [10.492, 2.224, 8.051], [8.034, 2.632, 12.688], [5.604, 9.48, 10.858], [3.193, 9.894, 9.54], [4.185, 5.7, 13.284], [5.664, 2.043, 7.669], [4.088, 3.887, 6.728], [4.992, 8.235, 8.728], [2.12, 0.268, 10.405], [6.736, 4.058, 6.308], [1.53, 5.87, 11.213], [9.41, 3.754, 6.125], [3.521, 0.433, 23.504], [9.161, 0.459, 21.43], [2.108, 5.689, 23.989], [3.202, 8.137, 16.432], [7.61, 7.263, 19.717], [8.729, 2.191, 25.469], [8.731, 9.187, 25.47], [2.302, 5.516, 21.904], [0.993, 0.44, 23.704], [6.244, 3.941, 23.704], [0.672, 9.19, 25.516], [7.692, 5.478, 18.674], [10.025, 0.439, 25.096], [10.278, 7.734, 19.958], [1.908, 9.109, 18.808], [2.11, 9.189, 23.989], [3.585, 6.804, 18.4], [8.73, 5.691, 25.471], [10.02, 2.397, 21.076], [8.777, 4.114, 21.38], [7.692, 2.158, 21.913], [7.879, 0.533, 19.908], [7.621, 5.726, 21.924], [3.032, 1.34, 19.365], [3.855, 7.139, 21.436], [6.469, 2.008, 20.283], [8.773, 7.434, 23.512], [3.479, 9.187, 25.462], [8.773, 0.435, 23.513], [0.671, 2.19, 25.517], [10.084, 8.213, 13.727], [5.199, 8.28, 20.738], [0.889, 5.777, 20.189], [6.245, 0.442, 23.704], [3.52, 3.937, 23.506], [0.992, 3.939, 23.701], [4.773, 7.439, 25.091], [2.054, 7.447, 20.55], [7.361, 9.191, 23.997], [2.108, 2.191, 23.989], [7.747, 9.174, 21.685], [5.919, 2.19, 25.517], [0.853, 2.243, 15.24], [7.227, 3.874, 19.928], [1.807, 3.974, 19.949], [4.772, 0.439, 25.089], [10.025, 3.939, 25.095], [1.028, 2.114, 19.792], [4.862, 2.382, 21.486], [0.994, 7.439, 23.703], [6.246, 7.441, 23.706], [3.509, 3.957, 21.278], [4.773, 3.939, 25.09], [5.92, 5.689, 25.518], [6.458, 0.03, 15.744], [6.689, 9.179, 19.756], [4.767, 5.452, 21.159], [7.36, 2.191, 23.996], [3.478, 2.188, 25.46], [3.48, 5.691, 25.461], [0.673, 5.688, 25.516], [10.025, 7.439, 25.095], [7.95, 9.451, 17.87], [8.828, 7.332, 21.431], [3.522, 7.435, 23.504], [5.389, 0.203, 20.395], [2.434, 9.48, 21.741], [8.77, 3.938, 23.513], [7.36, 5.69, 23.998], [5.919, 9.192, 25.517], [3.686, 0.604, 21.379], [10.29, 9.119, 21.931], [0.234, 4.59, 16.576], [4.233, 3.714, 19.106], [8.87, 9.18, 15.008], [8.942, 1.288, 16.369], [4.089, 2.307, 18.287], [5.648, 1.74, 18.288], [10.347, 6.408, 16.562], [0.928, 8.942, 20.595], [1.148, 6.315, 18.106], [4.834, 7.273, 17.167], [4.085, 8.509, 13.403], [5.572, 8.661, 17.948], [2.285, 2.082, 21.763], [1.68, 0.198, 16.813], [9.039, 3.536, 14.856], [8.295, 3.787, 17.415], [10.353, 9.446, 12.243], [5.244, 7.086, 15.297], [0.547, 8.086, 16.656], [0.381, 0.154, 20.154], [2.267, 1.301, 15.677], [8.813, 6.451, 17.208], [10.163, 5.725, 21.805], [10.204, 6.456, 14.88], [1.987, 7.895, 17.673], [8.052, 10.208, 16.269], [5.97, 5.912, 17.637], [0.183, 2.398, 18.021], [9.491, 5.004, 19.594], [9.678, 3.112, 16.574]]}, "structure_after_r2SCAN": {"cell_angstrom": [10.5, 10.5, 31.0], "elements": "O O O Si O O Si O O Si Si Si O O Si Si O Si O Si O Si Si Si O O Si O Si O O O Si Si O O Si O O Si O O Si O O O O O O O O O O Si O Si Si O O Si O O O O O O O O Si O O O O Hf Hf O O O O O O O O Hf Hf O O Hf O O O Hf O O O O Hf Hf O O O O Hf O Hf O O O Hf O Hf Hf O O O O O Hf Hf Hf O O O Hf Hf O O Hf O Hf O O O Hf O Hf O O O O Hf O Hf O O O O O V O V V O W O O O O O O O O O O W O O O V W O O O W", "tags": "011011110011110001000010000011011101011110111101000011001110011110001010212112212221211212111111112222111222212212111221122122111222221121122211111111111111111111111111111111", "positions_angstrom": [[9.99, 1.163, 5.679], [6.408, 1.376, 11.082], [1.698, 8.493, 13.724], [6.334, 0.602, 7.469], [10.092, 8.373, 9.683], [7.92, 5.087, 12.945], [8.942, 3.868, 13.236], [0.508, 0.153, 10.165], [8.33, 4.993, 8.172], [7.31, 4.896, 9.436], [1.214, 2.806, 9.106], [4.311, 8.858, 10.03], [9.036, 7.265, 12.283], [0.612, 3.47, 10.449], [10.016, 8.405, 8.06], [2.273, 7.023, 7.289], [2.165, 5.665, 6.391], [7.687, 6.444, 12.074], [5.89, 4.426, 8.755], [10.462, 2.546, 6.468], [2.137, 4.033, 8.46], [7.879, 7.685, 6.246], [4.147, 4.528, 12.121], [8.198, 4.75, 6.555], [9.816, 9.944, 7.559], [5.176, 10.099, 6.917], [4.969, 8.501, 7.139], [7.59, 0.715, 6.45], [6.856, 2.831, 11.58], [7.346, 6.142, 10.484], [8.616, 7.689, 7.683], [5.468, 3.566, 12.122], [1.205, 4.32, 11.702], [9.877, 9.612, 10.741], [2.608, 6.528, 8.814], [7.621, 3.615, 10.385], [9.007, 10.452, 6.234], [2.657, 3.805, 12.344], [4.017, 5.203, 10.652], [6.822, 10.463, 10.435], [2.613, 10.322, 11.852], [3.49, 7.952, 6.694], [5.044, 7.152, 13.597], [3.571, 2.305, 16.495], [8.306, 10.011, 10.862], [3.065, 0.241, 14.255], [8.546, 9.016, 5.482], [10.453, 4.211, 12.725], [6.987, 0.029, 8.834], [0.841, 7.789, 7.338], [8.214, 6.169, 5.712], [1.482, 3.083, 6.107], [3.525, 7.728, 10.904], [2.881, 9.429, 13.21], [6.249, 7.796, 6.401], [5.566, 3.624, 7.356], [2.887, 6.329, 10.367], [6.408, 7.202, 12.727], [2.315, 1.732, 9.667], [2.477, 4.132, 6.876], [10.492, 2.224, 8.051], [8.066, 2.614, 12.662], [5.552, 9.519, 10.84], [3.139, 9.841, 9.46], [4.282, 5.743, 13.219], [5.664, 2.043, 7.669], [4.088, 3.887, 6.728], [4.992, 8.235, 8.728], [2.117, 0.257, 10.338], [6.736, 4.058, 6.308], [1.551, 5.857, 11.204], [9.41, 3.754, 6.125], [3.755, 0.366, 23.354], [9.377, 0.404, 21.281], [2.342, 5.623, 23.839], [3.389, 8.175, 16.349], [7.812, 7.207, 19.597], [8.963, 2.124, 25.319], [8.965, 9.12, 25.32], [2.523, 5.452, 21.748], [1.227, 0.374, 23.554], [6.478, 3.875, 23.554], [0.905, 9.124, 25.366], [7.863, 5.425, 18.551], [10.259, 0.373, 24.946], [10.482, 7.675, 19.806], [2.054, 9.064, 18.686], [2.343, 9.123, 23.84], [3.742, 6.759, 18.266], [8.964, 5.625, 25.321], [10.241, 2.342, 20.944], [8.99, 4.044, 21.231], [7.909, 2.091, 21.766], [8.1, 0.477, 19.767], [7.844, 5.662, 21.781], [3.241, 1.26, 19.222], [4.06, 7.079, 21.282], [6.678, 1.945, 20.141], [9.006, 7.368, 23.362], [3.713, 9.121, 25.312], [9.007, 0.369, 23.363], [0.905, 2.124, 25.367], [10.235, 8.121, 13.617], [5.394, 8.226, 20.603], [1.094, 5.702, 20.016], [6.479, 0.376, 23.554], [3.754, 3.87, 23.356], [1.226, 3.873, 23.551], [5.006, 7.373, 24.941], [2.246, 7.373, 20.404], [7.595, 9.124, 23.847], [2.341, 2.124, 23.839], [7.958, 9.111, 21.552], [6.153, 2.124, 25.367], [0.937, 2.206, 15.142], [7.43, 3.811, 19.805], [2.007, 3.902, 19.797], [5.006, 0.372, 24.94], [10.259, 3.873, 24.945], [1.227, 2.047, 19.64], [5.074, 2.317, 21.345], [1.228, 7.372, 23.553], [6.48, 7.375, 23.556], [3.73, 3.898, 21.123], [5.006, 3.873, 24.94], [6.153, 5.623, 25.368], [6.612, -0.136, 15.644], [6.904, 9.119, 19.625], [4.98, 5.397, 21.006], [7.593, 2.124, 23.846], [3.712, 2.121, 25.31], [3.714, 5.624, 25.311], [0.906, 5.622, 25.366], [10.259, 7.372, 24.945], [8.153, 9.364, 17.77], [9.051, 7.264, 21.282], [3.756, 7.369, 23.354], [5.61, 0.145, 20.267], [2.656, 9.403, 21.594], [9.004, 3.872, 23.363], [7.594, 5.624, 23.848], [6.153, 9.126, 25.367], [3.901, 0.541, 21.229], [10.503, 9.048, 21.791], [0.374, 4.503, 16.512], [4.419, 3.643, 18.966], [9.041, 9.047, 14.934], [9.064, 1.213, 16.252], [4.296, 2.229, 18.145], [5.855, 1.661, 18.147], [10.52, 6.314, 16.452], [1.146, 8.871, 20.456], [1.335, 6.257, 17.932], [5.013, 7.241, 17.07], [4.242, 8.546, 13.334], [5.745, 8.624, 17.864], [2.509, 2.022, 21.629], [1.727, 0.132, 16.702], [9.107, 3.512, 14.803], [8.426, 3.7, 17.342], [10.339, 9.504, 12.256], [5.392, 7.08, 15.206], [0.702, 8.034, 16.517], [0.596, 0.101, 20.049], [2.338, 1.244, 15.586], [8.975, 6.379, 17.075], [10.391, 5.653, 21.653], [10.396, 6.356, 14.774], [2.14, 7.874, 17.514], [8.217, 10.105, 16.16], [6.146, 5.88, 17.528], [0.329, 2.315, 17.914], [9.68, 4.966, 19.457], [9.797, 3.034, 16.474]]}, "notes_on_the_results": {"note": "This is one small cell. Its step scatters from cell to cell by 0.6 to 1.2 V, depending on the layer, so only the mean of many is a prediction. A state's shares are as the DFT code divides it among the atoms, and another division would give other shares. In 26 of the 107 cells in the mean, cutting 3 bonds or fewer would part the two films. The other 81 have a mean shift of −0.27 ± 0.08 V."}, "run_times": ["melt and quench of 2 cells with the learned potential PET-MAD, 64 runs (174 atoms): 2,150 to 5,982 s each on 4 vCPUs (AMD EPYC, Intel Xeon).", "r²SCAN relaxation, 128 runs (174 atoms): 134 to 1,128 s each on 16 vCPUs (AMD EPYC, Intel Xeon).", "HSE06 single point (174 atoms): 727 s on 16 vCPUs (AMD EPYC)."]}